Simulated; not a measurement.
{"formula": "InVO4", "space_group": "Cmcm", "property": "the gap in a hybrid made for molecules, with unscreened exchange at long range", "method": {"name": "a long-range corrected hybrid, starting from the crystal as relaxed in r²SCAN", "program": "dft", "settings": {"hybrid": "CAM-B3LYP"}, "run_in": "CAM-B3LYP", "as_run": ["The DFT code calculated the crystal as relaxed in r²SCAN, with no atom moved, in CAM-B3LYP, which has 19% exact exchange at short range and 65% at long range, with parameters fitted to molecules."], "in_general": "CAM-B3LYP (Yanai et al., 2004) and LC-ωPBE (Vydrov and Scuseria, 2006) lack a crystal's screening. Spin–orbit coupling and zero-point motion are left out. Allowing for those, in our tests CAM-B3LYP's gaps were 1 to 3 eV too wide in semiconductors and main-group oxides, and LC-ωPBE's 4 to 5, reaching 5 and 7 with partly filled d shells. CAM-B3LYP was within about 1 eV in alkali halides and alkaline-earth fluorides. The DFT code gives the levels and the moments. Our own scripts find the band edges, taking levels between the k-mesh's points from a like hybrid of shorter range."}, "notes": ["The DFT code calculated the crystal as relaxed in r²SCAN, with no atom moved, in CAM-B3LYP, which has 19% exact exchange at short range and 65% at long range, with parameters fitted to molecules."], "structure": {"cell": {"a": 5.745, "b": 8.523, "c": 6.645}, "sites": [["In", "4a", 0, 0, 0], ["V", "4c", 0, 0.3599, 0.25], ["O", "8f", 0, 0.248, 0.0458], ["O", "8g", 0.2431, 0.9752, 0.25]], "relaxed_in": "r²SCAN", "starting_structure": "a measured one from the Crystallography Open Database"}, "values": {"band_gap_by_CAM-B3LYP_in_eV": 7.85}, "notes_on_the_results": {"notes": ["Band gap (CAM-B3LYP): 7.85 eV, direct, at the zone-boundary point k = (0, 1, 0). The conduction bands are as low at a point near k = (0.2, 1, 0), to within 0.01 eV. r²SCAN's own gap is 3.60 eV, and direct. Here k is in the reciprocal axes of the conventional cell."]}, "run_times": {"this_calculation": ["CAM-B3LYP single point (12 atoms, 45 k-points): 26 s on 16 vCPUs (AMD EPYC).", "The DFT code, double-range-separated hybrid single point with band energies (12 atoms, 45 k-points, bands at 5 k-points): 36 s on 16 vCPUs (AMD EPYC).", "Together these used 17 vCPU-minutes."]}}